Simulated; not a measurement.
{"formula": "CaAl2Si2O7(OH)2·H2O", "space_group": "Cmcm", "property": "relaxed structure and ground state", "method": {"name": "rVV10", "program": "VASP 6.6.1", "in_general": "The crystal is relaxed with density functional theory in VASP, a plane-wave PAW code, using rVV10, a nonlocal van der Waals functional, with spin. DFT starts from a learned potential's guess (PET-MAD or PET-OMat) where that lies near the starting structure, and from the starting structure too where the guess goes far. A few collinear magnetic orders are tried wherever a moment survives, and the relaxation keeps the starting symmetry unless such an order lowers it. All this is at 0 K, for perfectly ordered crystals, without zero-point energy, spin–orbit coupling or a Hubbard U. VASP gives the energies, forces and stresses, and our own optimiser moves the atoms and the cell, with the stress corrected for the finite cutoff."}, "structure": {"cell": {"a": 5.884, "b": 8.899, "c": 13.263}, "sites": [["Ca", "4c", 0, 0.1639, 0.25], ["Al", "8d", 0.25, 0.25, 0], ["H", "8f", 0, 0.0344, 0.5647], ["H", "8f", 0, 0.1649, 0.6881], ["Si", "8f", 0, 0.4832, 0.6332], ["O", "4c", 0, 0.4463, 0.25], ["O", "4c", 0, 0.8959, 0.25], ["O", "8f", 0, 0.1426, 0.5525], ["O", "8f", 0, 0.3598, 0.0648], ["O", "16h", 0.23, 0.3824, 0.6162]], "relaxed_in": "rVV10", "starting_structure": "a measured one from the Crystallography Open Database", "before_relaxation": {"space_group": "Cmcm", "cell": {"a": 5.85, "b": 8.79, "c": 13.122}, "sites": [["Ca", "4c", 0, 0.1667, 0.25], ["Al", "8d", 0.25, 0.25, 0], ["H", "8f", 0, 0.0383, 0.561], ["H", "8f", 0, 0.1623, 0.6886], ["Si", "8f", 0, 0.4807, 0.6328], ["O", "4c", 0, 0.4504, 0.25], ["O", "4c", 0, 0.8899, 0.25], ["O", "8f", 0, 0.1382, 0.5477], ["O", "8f", 0, 0.3629, 0.0648], ["O", "16h", 0.2273, 0.3785, 0.617]]}}, "values": {"volume_Å3_per_atom": 9.14, "density_g_per_cm3": 3.01, "formation_energy_eV_per_atom": -2.491, "band_gap_eV": 4.95, "least_direct_gap_eV": 4.95, "magnetic_order": "none"}, "measured": ["Measured at 295 K: a = 5.850 Å, b = 8.790 Å and c = 13.122 Å (Kolesov et al., European Journal of Mineralogy, 2007; COD 9010839). The relaxed volume is 2.9% larger. In the measured cell, the relaxed fractional coordinates put every atom within 0.08 Å of its measured place."], "notes_on_the_results": {"notes": ["Relaxed CaAl₂Si₂O₇(OH)₂·H₂O: space group Cmcm, 38 atoms in the primitive cell, 9.14 Å³ per atom, 3.01 g/cm³", "Neighbours: Ca has 8 O (6 at 2.38 to 2.51 and 2 at 3.01 Å) [4 more O at 3.52 to 3.59 Å]. Al has 6 O (2 at 1.89, 2 at 1.94 and 2 at 1.96 Å) [AlO₆ octahedron, angles 80 to 100°]. H1 has 1 O at 0.98 Å, and faces 2 O at 2.20 Å (O–H···O 131°). H2 has 1 O at 0.98 Å, and faces 1 O at 1.81 Å (O–H···O 140°). Si has 4 O (2 at 1.64 and 2 at 1.67 Å) [SiO₄ tetrahedron, angles 101 to 113°]. O1 has 2 Si at 1.67 Å (136° apart) and 1 Ca at 2.51 Å. O2 has 2 H at 0.98 Å (113° apart) and 1 Ca at 2.38 Å. O3 has 1 H at 0.98 Å and 2 Al at 1.89 Å (Al–O–Al 102°). O4 has 1 Si at 1.67 Å, 2 Al at 1.96 Å and 1 Ca at 3.01 Å. O5 has 1 Si at 1.64 Å, 1 Al at 1.94 Å (Si–O–Al 119°) and 1 Ca at 2.42 Å. The shortest Al–Al distance is 2.94 Å, Al–Si 3.10 Å, Si–Si 3.10 Å, Ca–Si 3.50 Å and Ca–Al 3.71 Å.", "Formation energy: −2.491 eV per atom, from fcc Ca (space group Fm-3m), fcc Al (space group Fm-3m), H₂ molecules, Si (space group Fd-3m) and O₂ molecules.", "Magnetism: no moments survive from a start with parallel spins.", "Band gap (rVV10): 4.95 eV, direct, at Γ."]}, "run_times": {"this_calculation": ["The learned potential PET-MAD, first guess at the structure, which DFT may not use (38 atoms): 12 s on 4 vCPUs (Intel Xeon).", "VASP, rVV10 single point, 2 runs (38 atoms): 86 s (16 k-points, spin-polarised, light settings) and 1.9 min (64 k-points) on 32 vCPUs (AMD EPYC).", "The learned potential PET-OMat, finite-difference Hessian to precondition DFT's relaxation (38 atoms): 13 s on 4 vCPUs (Intel Xeon).", "VASP, rVV10 relaxation (38 atoms, 16 k-points, 4 steps): 3.7 min on 32 vCPUs (AMD EPYC).", "VASP, rVV10 single point with band energies (38 atoms, 24 k-points, bands at 62 k-points): 2.9 min on 32 vCPUs (AMD EPYC).", "Together these used 5.3 vCPU-hours."]}}